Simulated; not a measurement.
{"formula": "RbAgPbCl4", "space_group": "P2_1/m", "property": "Bader charges", "method": {"name": "r²SCAN+rVV10, with Bader's analysis of the density", "program": "our DFT code", "known_error": "In our tests on over 100 crystals, our DFT code's and VASP's mean charges of an element differed by 0.01 e in the median, and by about 0.3 e at most, in perchlorates, where our DFT code's match a calculation with all the electrons."}, "notes": ["A Bader charge is not an oxidation state: in a salt it's usually smaller, and in an alloy it also counts how the atoms share the space.", "Our own script averages the atoms' charges, and gives any maximum of the density on a bond between two like atoms of a non-metal or metalloid to those atoms.", "The values leave out spin–orbit coupling.", "The remaining notes are on the crystal's structure and ground state.", "r²SCAN+rVV10 puts Cu's and Ag's filled d levels too high, so such a compound's gap is typically 1 to 2 eV too narrow, and can close.", "With spin–orbit coupling a gap in r²SCAN+rVV10 is usually too narrow, so it needn't be nearer the real one than the gap without."], "caution": "The crystal's structure or ground state is in some doubt; see the notes after the results.", "values": {"mean_charges_e": {"Rb": 0.88, "Ag": 0.52, "Pb": 1.31, "Cl": -0.68}, "mean_basin_volumes_Å3": {"Rb": 28.7, "Ag": 20.1, "Pb": 23.6, "Cl": 31.1}}, "structure": {"cell": {"a": 6.601, "b": 6.821, "c": 9.383, "beta": 111.31}, "sites": [["Rb", "2e", 0.2308, 0.25, 0.0407], ["Ag", "2e", 0.7064, 0.25, 0.6748], ["Pb", "2e", 0.2135, 0.25, 0.5397], ["Cl", "2e", 0.541, 0.25, 0.3915], ["Cl", "2e", 0.6352, 0.25, 0.9104], ["Cl", "4f", 0.0289, 0.5066, 0.7081]], "relaxed_in": "r²SCAN+rVV10", "starting_structure": "a calculated one from the Alexandria database"}, "ground_state": {"method": "r²SCAN+rVV10", "program": "our DFT code", "energy_above_hull_meV_per_atom": 67, "magnetic_order": "none"}, "notes_on_the_results": {"notes": ["The remaining notes are on the crystal's structure and ground state.", "The crystal's relaxation moved far from the starting structure.", "Started from a learned potential's guess instead, DFT relaxes the crystal into another form, with space group P2_1/m and 27.91 Å³ per atom, which is 13 meV per atom lower, and which the energy above the hull doesn't count."]}, "run_times": {"this_property": ["Our DFT code, r²SCAN+rVV10 single point with Bader charges (14 atoms, 96 k-points): 16 s on 16 vCPUs (Intel Xeon)."]}}